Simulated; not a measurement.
{"fragment": "CH2C(O)CC(CH)O", "formula": "C5H3O2", "face": "Mo(110)", "about": "Part of a network of reactions for the thermal atomic layer deposition of Mo on itself. The slab was cut from the crystal at rev-vdW-DF2's lattice (a = 3.149 Å), and is 6.7 Å thick, with its lowest 50% of atoms held. In rev-vdW-DF2's tests of this slab with Cl, CO and an adatom, a finer k-mesh than the energies' moved an energy of adsorption by up to 0.03 eV (1.5%), a wider cell (where the site was the same) by 0.02 eV (0.8%), and more held layers by 0.02 eV (0.9%), where the percentages are of those energies' mean size. ", "method": "Plane-wave PAW DFT. rev-vdW-DF2 made the structures and vibrations, from starts that learned potentials proposed, and r²SCAN+rVV10, optB88-vdW and RPBE are single points on those structures. optB88-vdW is close kin to rev-vdW-DF2, so their agreement shows little, and RPBE has no dispersion, so it binds large fragments too weakly. A star marks what is adsorbed. Each fragment is alone in its cell on a clean face, where a film that grows is crowded and rough. Energies are electronic, with no zero-point energy unless they say so. The slab is Mo64, with its lowest 32 atoms held, in a cell of 1.12 nm² by 22.5 Å, with a dipole correction. Its k-mesh is 2×2 shifted for structures and 3×3 for energies, which are extrapolated from a Gaussian smearing of 0.2 eV. Each energy had a search for lower electronic states. rev-vdW-DF2's also tested for a magnet, and the other methods have spin only where it found one. Free molecules and solids were relaxed in rev-vdW-DF2 too, in cells and meshes of their own, and each method has one cutoff for them and the slab. Atoms count as bonded within 1.22 times the sum of their covalent radii plus 0.1 Å, and hollows of different stacking aren't told apart. Wavenumbers are with the slab held still, so by the reduced mass the stretch of a bond to one of its atoms is too low, by up to about half where that atom is much the lighter.", "search": "The learned potential PET-MAD relaxed 112 starts, which were made by docking it at random sites. It then tried 96 changes to the lowest. Another learned potential relaxed 144 more starts. DFT relaxed 5 of the proposed structures.", "known_errors": ["Against 9 binding energies of H, O and small molecules on Ru, Rh and Ir, derived from measurements, the mean absolute error was 0.33 eV (29% of the mean size) in rev-vdW-DF2, 0.49 (43%) in r²SCAN+rVV10, 0.33 (29%) in optB88-vdW and 0.29 (25%) in RPBE. In rev-vdW-DF2, all of them were too strong. RPBE's error is mostly that of NH₃ and two alkanes, which it binds too weakly or not at all. In rev-vdW-DF2, 7 differences between them of over 0.2 eV (0.61 on average) were 25% off, and 100% had the right sign. So rev-vdW-DF2 missed our pass mark (0.2 eV and 25%, with differences under 50% off and 85% right in sign). Trends between faces are barely tested. No measured case had a halogen, a precursor or a large ligand, or was on Mo or a compound.", "A random 75 early fragments were searched again, about three times as hard and from another seed. In rev-vdW-DF2 that found a state over 0.1 eV lower (3% of a mean formation energy) in 6 of them, by at most 0.8 eV. The larger ones among them had had about 50 to 65 starts on PET-MAD, where later ones have 112."], "first_starts_that_became_something_else_on_PET-MAD": {"CH2C(O)CCCH* + O*": 2, "CH2C(O)CCHCO*": 2, "cyclo[C(C(CH2)(O))C(O)CH]*": 2, "CH2CCC(CH)O* + O*": 1, "others": 2}, "formation_energy_eV": {"reaction": "5 CH4(g) + 2 H2O(g) → CH2C(O)CC(CH)O* + 10.5 H2(g)", "rev-vdW-DF2": 4.12, "r²SCAN+rVV10": 4.59, "optB88-vdW": 4.16, "RPBE": 6.74, "range": "2.62 eV, 53% of their mean size (0.47 eV without RPBE)", "signs": "agree"}, "in_rev-vdW-DF2": {"bonded": "C to 3 Mo; C to 2 Mo (×3); O to 2 Mo; C to 1 Mo; O to 3 Mo", "bonds_to_the_slab_Å": {"C1–Mo(s)": [2.23, 2.25, 2.28], "C3–Mo(s)": [2.26, 2.52], "O4–Mo(s)": [2.15, 2.17], "C5–Mo(s)": [2.21, 2.23], "C6–Mo(s)": [2.35, 2.53], "C7–Mo(s)": [2.32], "O10–Mo(s)": [2.15, 2.28, 2.33]}, "own_bonds_Å": {"C1–C3": 1.47, "C3–O4": 1.39, "C3–C5": 1.43, "C5–C6": 1.43, "C6–C7": 1.44, "C6–O10": 1.41}, "bader_charge_e": -2.65, "bader_charges_e": {"C1": -0.68, "C3": 0.4, "O4": -1.07, "C5": -0.41, "C6": 0.3, "C7": -0.23, "O10": -1.11}, "work_function_eV": {"clean": 4.84, "with_it": 4.57}, "d_band_centre_of_the_bonded_atoms_when_clean_eV": -0.21, "largest_move_of_a_slab_atom_Å": 0.2, "wavenumbers_cm-1": "98 160 236 269 289 318 371 395 415 432 442 473 512 542 568 626 632 791 843 864 891 945 1064 1089 1217 1351 1400 2852 2994 3074", "poses_and_their_eV_above_it_on_the_structures_mesh": [["C to 3 Mo; C to 2 Mo (×3); O to 2 Mo; C to 1 Mo; O to 3 Mo", 0.0], ["C to 2 Mo (×2); O to 2 Mo (×2); C to 3 Mo; C to 1 Mo (×2)", 0.02], ["C to 3 Mo (×3); O to 2 Mo (×2); C to 1 Mo (×2)", 0.1], ["C to 3 Mo (×3); O to 2 Mo (×2); C to 2 Mo (×2)", 0.16], ["C to 3 Mo (×2); C to 1 Mo (×2); C to 2 Mo; O to 2 Mo", 0.36]], "structure_Å": "C1 0.00 0.00 1.53; H2 0.07 0.78 2.32; C3 0.24 -1.42 1.84; O4 -0.92 -2.18 1.74; C5 1.48 -2.13 1.74; C6 2.79 -1.57 1.90; C7 3.39 -0.31 2.28; H8 4.33 -0.38 2.85; H9 2.71 0.47 2.62; O10 3.76 -2.53 1.52; Mo(s) -1.55 -0.87 0.15; Mo(s) 0.37 1.68 0.04; Mo(s) 1.35 -0.82 -0.04; Mo(s) -0.48 -3.50 0.07; Mo(s) 2.16 -3.54 0.16; Mo(s) 4.09 -0.77 0.12; Mo(s) 5.00 -3.46 0.02"}, "run_times": ["a search for a fragment's poses with the learned potential PET-MAD (74 atoms): 416 s on 16 vCPUs (AMD EPYC).", "relaxations with a learned potential, and not DFT (74 atoms): 16 s on one shared H100.", "rev-vdW-DF2 relaxation of a slab, 6 runs (64 to 74 atoms): 29 to 224 s each on 16 vCPUs (AMD EPYC, Intel Xeon).", "rev-vdW-DF2 single point on a slab, with a search for lower electronic states, 4 runs (64 to 74 atoms): 19 to 276 s each on 16 vCPUs (AMD EPYC).", "r²SCAN+rVV10 single point on a slab, with a search for lower electronic states, 2 runs (64 to 74 atoms): 123 to 144 s each on 16 vCPUs (AMD EPYC).", "optB88-vdW single point on a slab, with a search for lower electronic states, 2 runs (64 to 74 atoms): 37 to 53 s each on 16 vCPUs (AMD EPYC).", "RPBE single point on a slab, with a search for lower electronic states, 2 runs (64 to 74 atoms): 32 to 72 s each on 16 vCPUs (AMD EPYC).", "rev-vdW-DF2 force constants of an adsorbate by finite differences in the DFT code, 2 runs (74 atoms): 434 to 694 s each on 16 vCPUs (AMD EPYC, Intel Xeon)."]}